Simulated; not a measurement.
{"material": "ZrGa on Ge(001)", "family": "metallic compounds on silicon and germanium", "design": {"semiconductor": "Ge", "face": "(001)", "contact": "ZrGa"}, "name": "ZrGa on Ge(001)", "semiconductor": "Ge", "semiconductor_face": "(001)", "contact": "ZrGa", "contact_structure": "relaxed from COD 1522708", "contact_space_group": "I4_1/amd", "spin": "none, so any magnetic order is left out", "terminating_element": null, "segregated_element": null, "method": "Periodic cells of alternating semiconductor and contact, each with two interfaces and its own orientation of the contact, which takes the strain. The learned potential PET-MAD chose each cell's endings and arrangement. Our DFT code then relaxed all but the semiconductor's middle in r²SCAN (PAW, 480 eV). A barrier joins r²SCAN's Fermi level to the bulk's HSE06 band edges through the electrostatic potential in that middle, with spin–orbit coupling in the valence edge. It and the interface energy are means of the cell's two interfaces. The interface energy is against the bulk semiconductor and the strained contact, whose strain energy is the learned potential's, at the chemical potentials given, which are in the middle of any range that is left free, and against the pure element for any added atoms. That with no reservoir has each cell at the potentials that favour it least, of those that the two crystals allow. A relaxation has settled once its forces are under 0.12 eV/Å and the next step promises under 0.03 eV, or once they are under 0.35 eV/Å and two steps have gained under 0.03 eV.", "check_against_measurements": {"summary": "This method failed its comparison with measurements on such contacts. Against published barriers of 12 compound contacts on Si and Ge, half of them sputtered nitrides and most with one reading, it was 0.30 eV off (root mean square). The difference between two contacts was 0.36 eV off, which is worse than the 0.26 eV of predicting none, and had the right sign in only 7 of 18 pairs that differ by 0.2 eV or more. Three of the nitrides, including the worst miss, had an amorphous layer at the interface, which the calculation lacks, but it fails without them too. SiGe and interface energies are unchecked. So these values are this method's, and aren't known to be a real contact's.", "properties": {}}, "known_limit": "In the comparison with measurements, six of the seven contacts on Ge whose electron barriers were calculated under 0.35 eV measure 0.49 to 0.60 eV. So a low calculated electron barrier on Ge, or a high one for holes, is probably not a real contact's.", "notes": ["every interface is clean and at 0 K; the search lets the outer 3 to 4 Å of each crystal mix, which for a reactive metal can take up most or all of the contact, as that may be only 11 Å thick", "the search is short and can miss the lowest arrangement, and the barriers have no image lowering or band bending", "the k-mesh is shifted to leave out the zone's centre, so states at a band's very edge aren't sampled; a negative barrier means that the Fermi level lies in the band, and its size is rough", "VASP supplied the band edges' small steps from the k-mesh to the true extrema, and the spin–orbit shift"], "caution": "Some of these results are doubtful; see the notes after them.", "electron_barrier_eV": 0.24, "hole_barrier_eV": 0.41, "hse06_band_gap_eV": 0.65, "interface_energy_J_per_m2": 0.03, "interface_energy_with_no_reservoir_J_per_m2": 0.95, "values_are": "means over the cells", "cells_without_a_result": 0, "barrier_standard_error_eV": 0.18, "barrier_standard_error_is": "from the difference between a cell's two interfaces", "chemical_potentials_against_the_elements_eV": {"Ge": 0.0, "Zr": -0.73, "Ga": -0.73}, "cells": [{"contact_face": "(001)", "contact_strains_percent": [3.6, 3.6], "area_angstrom2": 64.4, "formula": "Ga16Ge60Zr26", "electron_barrier_eV": 0.17, "hole_barrier_eV": 0.48, "interface_energy_J_per_m2": -0.07, "rough_electron_barriers_at_the_semiconductors_upper_and_lower_faces_from_the_field_in_its_middle_eV": [0.54, -0.2], "k_mesh": [4, 4, 1], "largest_force_eV_per_angstrom": 0.064, "relaxation_settled": true, "thickest_mixed_layer_angstrom": 2.3, "contact_atoms": 42, "contact_atoms_over_3.6_angstrom_from_the_semiconductors": 24, "structure_from_the_learned_potential": {"lattice_angstrom": [[8.027, 0.0, 0.0], [0.0, 8.027, 0.0], [-2.006, 0.305, 34.466]], "species": ["Ga", "Ga", "Ga", "Ga", "Zr", "Zr", "Zr", "Zr", "Zr", "Zr", "Zr", "Zr", "Ge", "Ge", "Ge", "Ge", "Ge", "Ge", "Ge", "Ge", "Ge", "Ge", "Ge", "Ge", "Ge", "Ge", "Ge", "Ge", "Ge", "Ge", "Ge", "Ge", "Ge", "Ge", "Ge", "Ge", "Ge", "Ge", "Ge", "Ge", "Ge", "Ge", "Ge", "Ge", "Ge", "Ge", "Ge", "Ge", "Ge", "Ge", "Ge", "Ge", "Ge", "Ge", "Ge", "Ge", "Ge", "Ge", "Ge", "Ge", "Ge", "Ge", "Ge", "Ge", "Zr", "Zr", "Ge", "Ge", "Ge", "Ge", "Ge", "Ge", "Ge", "Ge", "Zr", "Zr", "Zr", "Zr", "Zr", "Zr", "Zr", "Zr", "Ga", "Ga", "Ga", "Ga", "Ga", "Ga", "Ga", "Ga", "Zr", "Zr", "Zr", "Zr", "Zr", "Zr", "Zr", "Zr", "Ga", "Ga", "Ga", "Ga"], "cartesian_positions_angstrom": [[4.001, 4.013, -13.499], [8.015, 4.013, -13.499], [4.001, 8.026, -13.499], [8.015, 8.026, -13.499], [1.995, 6.018, -12.856], [6.008, 6.019, -12.855], [6.008, 2.005, -12.855], [1.994, 2.005, -12.856], [4.0, 4.014, -10.735], [8.014, 4.014, -10.735], [8.014, 8.027, -10.735], [4.0, 8.027, -10.735], [1.996, 6.019, -10.126], [6.009, 6.019, -10.125], [6.009, 2.006, -10.126], [1.996, 2.006, -10.126], [2.009, 8.028, -8.559], [6.022, 8.028, -8.559], [2.009, 4.014, -8.559], [6.022, 4.014, -8.559], [4.017, 4.014, -7.122], [4.017, 0.0, -7.122], [8.031, 8.027, -7.122], [8.031, 4.014, -7.122], [4.014, 6.02, -5.692], [4.014, 2.007, -5.692], [0.001, 6.02, -5.692], [0.001, 2.007, -5.692], [6.02, 2.007, -4.257], [6.02, 6.02, -4.257], [2.007, 2.007, -4.257], [2.007, 6.02, -4.257], [6.02, 4.013, -2.838], [6.02, 8.027, -2.838], [2.007, 4.013, -2.838], [2.007, 8.027, -2.838], [0.0, 0.0, -1.419], [0.0, 4.013, -1.419], [4.013, 0.0, -1.419], [4.013, 4.013, -1.419], [0.0, 2.007, 0.0], [0.0, 6.02, 0.0], [4.013, 2.007, 0.0], [4.013, 6.02, 0.0], [2.007, 6.02, 1.419], [2.007, 2.007, 1.419], [6.02, 6.02, 1.419], [6.02, 2.007, 1.419], [2.007, 8.027, 2.838], [2.007, 4.013, 2.838], [6.02, 8.027, 2.838], [6.02, 4.013, 2.838], [4.013, 4.013, 4.257], [4.013, 0.0, 4.257], [8.027, 4.013, 4.257], [8.027, 0.0, 4.257], [4.012, 6.058, 5.687], [4.009, 2.046, 5.686], [8.023, 5.955, 5.77], [8.023, 1.942, 5.77], [5.952, 1.373, 7.06], [5.951, 5.388, 7.058], [2.066, 5.384, 7.056], [2.065, 1.371, 7.058], [4.003, 4.256, 8.774], [4.003, 0.243, 8.774], [6.011, 6.368, 9.365], [6.011, 2.355, 9.364], [1.994, 2.355, 9.359], [1.994, 6.368, 9.36], [8.016, 2.256, 10.944], [8.016, 6.269, 10.944], [4.001, 6.264, 10.994], [4.001, 2.251, 10.994], [1.978, 0.28, 11.452], [6.025, 4.296, 11.455], [6.025, 0.282, 11.455], [1.978, 4.293, 11.452], [8.016, 6.324, 13.674], [8.016, 2.31, 13.674], [4.004, 6.32, 13.686], [4.004, 2.306, 13.686], [1.999, 4.317, 14.27], [6.006, 4.317, 14.272], [1.999, 0.304, 14.27], [6.006, 0.304, 14.272], [6.01, 2.31, 15.922], [6.01, 6.323, 15.922], [1.996, 2.31, 15.921], [1.996, 6.323, 15.921], [8.017, 4.315, 16.525], [8.017, 0.302, 16.525], [4.003, 4.316, 16.533], [4.003, 0.302, 16.533], [6.007, 6.32, 18.726], [6.007, 2.307, 18.726], [1.995, 6.32, 18.726], [1.995, 2.307, 18.726], [4.001, 4.315, 19.338], [4.001, 0.302, 19.338], [8.015, 4.315, 19.335], [8.015, 0.302, 19.335]]}, "structure_relaxed_in_r2scan": {"lattice_angstrom": [[8.027, 0.0, 0.0], [0.0, 8.027, 0.0], [-2.005, 0.296, 34.441]], "species": ["Ga", "Ga", "Ga", "Ga", "Zr", "Zr", "Zr", "Zr", "Zr", "Zr", "Zr", "Zr", "Ge", "Ge", "Ge", "Ge", "Ge", "Ge", "Ge", "Ge", "Ge", "Ge", "Ge", "Ge", "Ge", "Ge", "Ge", "Ge", "Ge", "Ge", "Ge", "Ge", "Ge", "Ge", "Ge", "Ge", "Ge", "Ge", "Ge", "Ge", "Ge", "Ge", "Ge", "Ge", "Ge", "Ge", "Ge", "Ge", "Ge", "Ge", "Ge", "Ge", "Ge", "Ge", "Ge", "Ge", "Ge", "Ge", "Ge", "Ge", "Ge", "Ge", "Ge", "Ge", "Zr", "Zr", "Ge", "Ge", "Ge", "Ge", "Ge", "Ge", "Ge", "Ge", "Zr", "Zr", "Zr", "Zr", "Zr", "Zr", "Zr", "Zr", "Ga", "Ga", "Ga", "Ga", "Ga", "Ga", "Ga", "Ga", "Zr", "Zr", "Zr", "Zr", "Zr", "Zr", "Zr", "Zr", "Ga", "Ga", "Ga", "Ga"], "cartesian_positions_angstrom": [[4.001, 4.011, -13.471], [8.014, 4.011, -13.471], [4.001, 8.024, -13.471], [8.014, 8.024, -13.471], [1.996, 6.018, -12.888], [6.009, 6.016, -12.887], [6.009, 2.003, -12.887], [1.996, 2.004, -12.888], [3.999, 4.012, -10.727], [8.01, 4.012, -10.726], [8.01, 8.026, -10.726], [3.999, 8.026, -10.727], [1.992, 6.02, -10.177], [6.004, 6.018, -10.176], [6.004, 2.005, -10.176], [1.992, 2.006, -10.177], [2.006, 8.026, -8.537], [6.02, 8.025, -8.535], [2.006, 4.013, -8.537], [6.02, 4.012, -8.535], [4.014, 4.014, -7.102], [4.014, 0.0, -7.102], [8.028, 8.026, -7.101], [8.028, 4.013, -7.101], [4.014, 6.02, -5.68], [4.014, 2.007, -5.68], [0.001, 6.02, -5.68], [0.001, 2.006, -5.68], [6.02, 2.007, -4.257], [6.02, 6.02, -4.257], [2.007, 2.007, -4.257], [2.007, 6.02, -4.257], [6.02, 4.013, -2.838], [6.02, 8.027, -2.838], [2.007, 4.013, -2.838], [2.007, 8.027, -2.838], [0.0, 0.0, -1.419], [0.0, 4.013, -1.419], [4.013, 0.0, -1.419], [4.013, 4.013, -1.419], [0.0, 2.007, 0.0], [0.0, 6.02, 0.0], [4.013, 2.007, 0.0], [4.013, 6.02, 0.0], [2.007, 6.02, 1.419], [2.007, 2.007, 1.419], [6.02, 6.02, 1.419], [6.02, 2.007, 1.419], [2.007, 8.027, 2.838], [2.007, 4.013, 2.838], [6.02, 8.027, 2.838], [6.02, 4.013, 2.838], [4.013, 4.013, 4.257], [4.013, 0.0, 4.257], [8.027, 4.013, 4.257], [8.027, 0.0, 4.257], [4.012, 6.071, 5.704], [4.012, 2.058, 5.703], [8.024, 5.972, 5.76], [8.024, 1.959, 5.76], [5.974, 1.338, 7.038], [5.974, 5.35, 7.038], [2.047, 5.354, 7.037], [2.047, 1.342, 7.037], [4.007, 4.228, 8.736], [4.007, 0.215, 8.736], [6.007, 6.37, 9.33], [6.007, 2.357, 9.33], [2.004, 2.358, 9.33], [2.004, 6.371, 9.33], [8.017, 2.245, 11.022], [8.017, 6.258, 11.022], [4.005, 6.231, 10.977], [4.005, 2.217, 10.977], [1.997, 0.266, 11.462], [6.011, 4.279, 11.464], [6.011, 0.266, 11.464], [1.997, 4.28, 11.462], [8.017, 6.295, 13.733], [8.017, 2.282, 13.734], [4.003, 6.302, 13.694], [4.003, 2.289, 13.694], [1.995, 4.294, 14.274], [6.012, 4.294, 14.275], [1.995, 0.281, 14.274], [6.012, 0.281, 14.275], [5.999, 2.291, 15.926], [5.999, 6.304, 15.926], [2.006, 2.291, 15.926], [2.006, 6.304, 15.926], [8.016, 4.299, 16.519], [8.016, 0.286, 16.519], [4.003, 4.296, 16.52], [4.003, 0.283, 16.52], [6.01, 6.314, 18.726], [6.01, 2.301, 18.726], [1.996, 6.314, 18.726], [1.997, 2.301, 18.726], [4.003, 4.309, 19.319], [4.003, 0.296, 19.319], [8.017, 4.309, 19.319], [8.017, 0.295, 19.319]]}}, {"contact_face": "(001)", "contact_strains_percent": [3.6, 3.6], "area_angstrom2": 80.5, "formula": "Ga30Ge81Zr43", "electron_barrier_eV": 0.32, "hole_barrier_eV": 0.34, "interface_energy_J_per_m2": 0.12, "depth_of_the_deepest_atom_whose_bonding_differs_from_the_bulks_angstrom": 4.4, "k_mesh": [4, 4, 1], "largest_force_eV_per_angstrom": 0.095, "relaxation_settled": true, "thickest_mixed_layer_angstrom": 2.4, "contact_atoms": 73, "contact_atoms_over_3.6_angstrom_from_the_semiconductors": 50, "structure_from_the_learned_potential": {"lattice_angstrom": [[4.013, 8.027, 0.0], [-8.027, 4.013, 0.0], [5.57, 1.585, 41.149]], "species": ["Ga", "Ga", "Ga", "Ga", "Ga", "Zr", "Zr", "Zr", "Zr", "Zr", "Zr", "Zr", "Zr", "Zr", "Zr", "Ge", "Ge", "Ge", "Ge", "Ge", "Ge", "Ge", "Ge", "Zr", "Zr", "Ge", "Ge", "Ge", "Ge", "Ge", "Ge", "Ge", "Ge", "Ge", "Ge", "Ge", "Ge", "Ge", "Ge", "Ge", "Ge", "Ge", "Ge", "Ge", "Ge", "Ge", "Ge", "Ge", "Ge", "Ge", "Ge", "Ge", "Ge", "Ge", "Ge", "Ge", "Ge", "Ge", "Ge", "Ge", "Ge", "Ge", "Ge", "Ge", "Ge", "Ge", "Ge", "Ge", "Ge", "Ge", "Ge", "Ge", "Ge", "Ge", "Ge", "Ge", "Ge", "Ge", "Ge", "Ge", "Ge", "Ge", "Ge", "Ge", "Ge", "Ge", "Ge", "Ge", "Ge", "Ge", "Zr", "Ge", "Ge", "Ge", "Ge", "Ge", "Ge", "Ge", "Ge", "Zr", "Zr", "Zr", "Zr", "Zr", "Zr", "Zr", "Zr", "Zr", "Zr", "Ga", "Ga", "Ga", "Ga", "Ga", "Ga", "Ga", "Ga", "Ga", "Ga", "Zr", "Zr", "Zr", "Zr", "Zr", "Zr", "Zr", "Zr", "Zr", "Zr", "Ga", "Ga", "Ga", "Ga", "Ga", "Ga", "Ga", "Ga", "Ga", "Ga", "Zr", "Zr", "Zr", "Zr", "Zr", "Zr", "Zr", "Zr", "Zr", "Zr", "Ga", "Ga", "Ga", "Ga", "Ga"], "cartesian_positions_angstrom": [[-4.628, 9.964, -14.815], [0.994, 9.164, -14.796], [-2.22, 6.737, -14.754], [0.185, 3.537, -14.721], [-5.426, 4.356, -14.705], [0.599, 6.328, -14.231], [-0.234, 0.743, -14.202], [-1.803, 9.561, -14.196], [-5.014, 7.169, -14.159], [-2.623, 3.927, -14.154], [-4.514, 9.937, -12.059], [1.02, 9.179, -12.01], [-2.232, 6.874, -11.92], [0.206, 3.485, -11.82], [-5.492, 4.336, -11.795], [0.653, 6.421, -11.569], [-0.183, 0.63, -11.49], [-4.965, 7.13, -11.42], [-2.783, 3.988, -11.434], [-1.708, 9.613, -11.459], [-1.031, 5.287, -9.985], [-1.419, 2.157, -9.825], [2.279, 5.984, -9.675], [-3.763, 5.909, -9.199], [-4.137, 2.264, -9.211], [-2.073, 8.255, -9.016], [-6.101, 4.286, -8.9], [-6.189, 7.705, -8.79], [2.009, 8.071, -8.452], [-2.005, 3.954, -8.081], [-4.077, 8.088, -7.317], [-0.122, 8.014, -7.21], [-7.924, 4.085, -7.187], [-4.314, 4.052, -7.017], [0.147, 3.948, -6.939], [-0.028, 9.987, -5.691], [-4.021, 6.132, -5.714], [-3.999, 10.055, -5.769], [0.016, 1.945, -5.61], [0.006, 6.05, -5.681], [2.007, 6.02, -4.257], [-2.007, 2.007, -4.257], [-2.007, 6.02, -4.257], [-2.007, 10.033, -4.257], [-6.02, 6.02, -4.257], [2.007, 8.027, -2.838], [-2.007, 4.013, -2.838], [-2.007, 8.027, -2.838], [-6.02, 4.013, -2.838], [-6.02, 8.027, -2.838], [-4.013, 8.027, -1.419], [0.0, 0.0, -1.419], [0.0, 4.013, -1.419], [0.0, 8.027, -1.419], [-4.013, 4.013, -1.419], [-4.013, 10.033, 0.0], [0.0, 2.007, 0.0], [0.0, 6.02, 0.0], [0.0, 10.033, 0.0], [-4.013, 6.02, 0.0], [-2.007, 6.02, 1.419], [-2.007, 10.033, 1.419], [-6.02, 6.02, 1.419], [2.007, 6.02, 1.419], [-2.007, 2.007, 1.419], [-2.007, 8.027, 2.838], [-6.02, 4.013, 2.838], [-6.02, 8.027, 2.838], [2.007, 8.027, 2.838], [-2.007, 4.013, 2.838], [0.0, 4.013, 4.257], [0.0, 8.027, 4.257], [-4.013, 4.013, 4.257], [-4.013, 8.027, 4.257], [0.0, 0.0, 4.257], [-0.042, 6.014, 5.734], [-0.008, 10.015, 5.693], [-4.032, 6.03, 5.674], [-4.031, 10.015, 5.644], [0.04, 2.033, 5.677], [-2.07, 9.855, 7.063], [-1.967, 2.035, 7.092], [-5.99, 6.158, 7.129], [2.061, 5.902, 7.164], [-2.112, 6.021, 7.207], [-6.037, 3.979, 8.148], [2.1, 8.021, 8.479], [-1.839, 3.935, 8.686], [-2.423, 8.036, 8.807], [-5.588, 7.969, 8.891], [0.021, 5.947, 9.052], [-4.099, 3.662, 9.556], [-0.013, 8.722, 9.616], [0.146, 0.371, 9.667], [1.211, 4.434, 11.124], [-1.059, 7.284, 11.385], [-3.396, 10.689, 11.363], [-1.836, 1.891, 11.402], [-4.37, 5.227, 11.413], [-3.914, 7.967, 11.429], [-1.588, 4.577, 11.653], [1.813, 7.181, 11.699], [-0.603, 10.264, 11.839], [-7.114, 5.628, 11.888], [1.35, 4.316, 13.934], [-1.065, 7.547, 14.03], [-3.482, 10.761, 14.05], [-1.868, 1.904, 14.078], [-4.271, 5.09, 14.064], [-3.881, 7.932, 14.482], [-1.446, 4.729, 14.539], [1.73, 7.11, 14.551], [-4.686, 2.307, 14.635], [-7.074, 5.528, 14.64], [-2.667, 6.329, 16.226], [-5.089, 9.519, 16.215], [0.529, 8.717, 16.266], [-5.878, 3.913, 16.286], [-0.244, 3.132, 16.249], [-3.052, 3.517, 16.857], [-5.468, 6.741, 16.846], [0.141, 5.915, 16.841], [-2.291, 9.121, 16.852], [-0.672, 0.297, 16.857], [-0.259, 3.119, 19.051], [-2.666, 6.328, 19.04], [-5.076, 9.536, 19.036], [0.545, 8.732, 19.059], [-5.88, 3.916, 19.066], [0.142, 5.929, 19.662], [-2.265, 9.137, 19.665], [-0.661, 0.309, 19.667], [-3.068, 3.52, 19.664], [-5.478, 6.732, 19.659], [-1.462, 4.726, 21.309], [-3.872, 7.936, 21.306], [1.749, 7.131, 21.314], [-4.673, 2.316, 21.313], [-7.082, 5.528, 21.312], [1.346, 4.323, 21.924], [-1.061, 7.533, 21.934], [-3.469, 10.739, 21.928], [-1.862, 1.914, 21.921], [-4.27, 5.127, 21.911], [-1.454, 4.728, 24.123], [-3.867, 7.941, 24.122], [1.738, 7.133, 24.133], [-4.684, 2.305, 24.122], [-7.092, 5.53, 24.122], [1.346, 4.339, 24.732], [-1.059, 7.534, 24.746], [-3.481, 10.736, 24.734], [-1.864, 1.908, 24.719], [-4.274, 5.128, 24.698]]}, "structure_relaxed_in_r2scan": {"lattice_angstrom": [[4.013, 8.027, 0.0], [-8.027, 4.013, 0.0], [5.603, 1.6, 41.107]], "species": ["Ga", "Ga", "Ga", "Ga", "Ga", "Zr", "Zr", "Zr", "Zr", "Zr", "Zr", "Zr", "Zr", "Zr", "Zr", "Ge", "Ge", "Ge", "Ge", "Ge", "Ge", "Ge", "Ge", "Zr", "Zr", "Ge", "Ge", "Ge", "Ge", "Ge", "Ge", "Ge", "Ge", "Ge", "Ge", "Ge", "Ge", "Ge", "Ge", "Ge", "Ge", "Ge", "Ge", "Ge", "Ge", "Ge", "Ge", "Ge", "Ge", "Ge", "Ge", "Ge", "Ge", "Ge", "Ge", "Ge", "Ge", "Ge", "Ge", "Ge", "Ge", "Ge", "Ge", "Ge", "Ge", "Ge", "Ge", "Ge", "Ge", "Ge", "Ge", "Ge", "Ge", "Ge", "Ge", "Ge", "Ge", "Ge", "Ge", "Ge", "Ge", "Ge", "Ge", "Ge", "Ge", "Ge", "Ge", "Ge", "Ge", "Ge", "Zr", "Ge", "Ge", "Ge", "Ge", "Ge", "Ge", "Ge", "Ge", "Zr", "Zr", "Zr", "Zr", "Zr", "Zr", "Zr", "Zr", "Zr", "Zr", "Ga", "Ga", "Ga", "Ga", "Ga", "Ga", "Ga", "Ga", "Ga", "Ga", "Zr", "Zr", "Zr", "Zr", "Zr", "Zr", "Zr", "Zr", "Zr", "Zr", "Ga", "Ga", "Ga", "Ga", "Ga", "Ga", "Ga", "Ga", "Ga", "Ga", "Zr", "Zr", "Zr", "Zr", "Zr", "Zr", "Zr", "Zr", "Zr", "Zr", "Ga", "Ga", "Ga", "Ga", "Ga"], "cartesian_positions_angstrom": [[-4.648, 9.955, -14.807], [0.948, 9.141, -14.792], [-2.256, 6.734, -14.74], [0.142, 3.527, -14.679], [-5.477, 4.342, -14.695], [0.576, 6.321, -14.206], [-0.278, 0.738, -14.216], [-1.826, 9.53, -14.18], [-5.068, 7.162, -14.162], [-2.671, 3.908, -14.167], [-4.586, 9.926, -12.046], [0.912, 9.144, -12.019], [-2.302, 6.911, -11.886], [0.155, 3.424, -11.781], [-5.545, 4.315, -11.763], [0.59, 6.376, -11.518], [-0.229, 0.576, -11.505], [-5.013, 7.082, -11.416], [-2.844, 3.964, -11.459], [-1.792, 9.623, -11.434], [-1.139, 5.24, -10.045], [-1.542, 1.958, -9.816], [2.31, 5.993, -9.645], [-3.804, 5.871, -9.202], [-4.229, 2.3, -9.2], [-2.153, 8.26, -9.044], [-6.125, 4.343, -8.866], [-6.149, 7.746, -8.726], [2.018, 7.994, -8.356], [-1.942, 3.845, -8.155], [-4.059, 8.127, -7.303], [-0.164, 7.987, -7.234], [-7.91, 4.063, -7.131], [-4.261, 4.056, -6.994], [0.15, 3.939, -6.935], [-0.032, 9.953, -5.698], [-4.0, 6.148, -5.715], [-3.992, 10.056, -5.72], [0.021, 1.949, -5.596], [-0.005, 6.035, -5.674], [2.007, 6.02, -4.257], [-2.007, 2.007, -4.257], [-2.007, 6.02, -4.257], [-2.007, 10.033, -4.257], [-6.02, 6.02, -4.257], [2.007, 8.027, -2.838], [-2.007, 4.013, -2.838], [-2.007, 8.027, -2.838], [-6.02, 4.013, -2.838], [-6.02, 8.027, -2.838], [-4.013, 8.027, -1.419], [0.0, 0.0, -1.419], [0.0, 4.013, -1.419], [0.0, 8.027, -1.419], [-4.013, 4.013, -1.419], [-4.013, 10.033, 0.0], [0.0, 2.007, 0.0], [0.0, 6.02, 0.0], [0.0, 10.033, 0.0], [-4.013, 6.02, 0.0], [-2.007, 6.02, 1.419], [-2.007, 10.033, 1.419], [-6.02, 6.02, 1.419], [2.007, 6.02, 1.419], [-2.007, 2.007, 1.419], [-2.007, 8.027, 2.838], [-6.02, 4.013, 2.838], [-6.02, 8.027, 2.838], [2.007, 8.027, 2.838], [-2.007, 4.013, 2.838], [0.0, 4.013, 4.257], [0.0, 8.027, 4.257], [-4.013, 4.013, 4.257], [-4.013, 8.027, 4.257], [0.0, 0.0, 4.257], [-0.029, 6.013, 5.727], [0.019, 10.011, 5.688], [-4.042, 6.04, 5.669], [-4.001, 10.01, 5.643], [0.03, 2.028, 5.668], [-2.027, 9.857, 7.048], [-1.956, 2.039, 7.1], [-6.008, 6.164, 7.116], [2.07, 5.874, 7.132], [-2.093, 6.009, 7.16], [-6.016, 3.976, 8.149], [2.147, 7.984, 8.449], [-1.843, 3.956, 8.663], [-2.311, 8.034, 8.782], [-5.682, 7.96, 8.891], [0.02, 5.939, 9.078], [-4.085, 3.703, 9.583], [0.08, 8.745, 9.639], [0.182, 0.361, 9.696], [1.202, 4.488, 11.151], [-1.035, 7.306, 11.394], [-3.419, 10.686, 11.399], [-1.847, 1.91, 11.425], [-4.404, 5.247, 11.434], [-3.91, 7.971, 11.233], [-1.622, 4.603, 11.594], [1.831, 7.207, 11.692], [-0.629, 10.259, 11.852], [-7.142, 5.704, 11.883], [1.336, 4.325, 13.958], [-1.07, 7.577, 14.047], [-3.484, 10.789, 14.074], [-1.885, 1.914, 14.109], [-4.275, 5.08, 14.08], [-3.893, 7.945, 14.473], [-1.465, 4.746, 14.539], [1.729, 7.119, 14.557], [-4.692, 2.32, 14.649], [-7.09, 5.54, 14.644], [-2.679, 6.343, 16.222], [-5.098, 9.531, 16.219], [0.524, 8.729, 16.272], [-5.89, 3.927, 16.293], [-0.265, 3.145, 16.256], [-3.072, 3.536, 16.84], [-5.482, 6.754, 16.828], [0.132, 5.93, 16.812], [-2.294, 9.132, 16.836], [-0.676, 0.31, 16.839], [-0.271, 3.125, 19.067], [-2.684, 6.336, 19.046], [-5.082, 9.546, 19.041], [0.54, 8.742, 19.072], [-5.884, 3.925, 19.078], [0.133, 5.937, 19.648], [-2.272, 9.142, 19.662], [-0.667, 0.31, 19.663], [-3.075, 3.526, 19.66], [-5.487, 6.742, 19.653], [-1.473, 4.736, 21.292], [-3.883, 7.944, 21.296], [1.744, 7.133, 21.301], [-4.681, 2.32, 21.305], [-7.089, 5.533, 21.296], [1.332, 4.332, 21.888], [-1.071, 7.539, 21.9], [-3.477, 10.747, 21.902], [-1.867, 1.922, 21.884], [-4.281, 5.136, 21.878], [-1.467, 4.727, 24.11], [-3.875, 7.943, 24.131], [1.741, 7.135, 24.134], [-4.687, 2.305, 24.133], [-7.09, 5.525, 24.112], [1.329, 4.336, 24.701], [-1.065, 7.534, 24.722], [-3.481, 10.74, 24.72], [-1.864, 1.905, 24.686], [-4.284, 5.124, 24.666]]}}], "notes_on_the_results": {"notes": ["at electron barriers under 0.28 eV the Fermi level is inside r²SCAN's own conduction band, whose electrons may hold the barrier up", "in all of its cells the two crystals have mixed, so the interface isn't abrupt: the barrier there is that of the mixed layer found, and not of the contact's own crystal and face, and the interface energy includes the heat of that reaction, as far as this thin cell and short search let it go", "the search could add or remove atoms at the chemical potentials given, as if from a reservoir, and the interface energy includes what that gained; had the two crystals been their only source, with pure elements left over, the same cells would give 0.95 J/m², or less if those elements reacted in turn"]}, "run_times": ["structure search with the learned potential PET-MAD, 2 runs (102 to 154 atoms): 417 to 521 s each on 16 vCPUs (Intel Xeon).", "r²SCAN relaxation in our DFT code, 2 runs (102 to 154 atoms): 101 to 332 s each on 16 vCPUs (Intel Xeon).", "r²SCAN single point in our DFT code (102 atoms): 417 s on 16 vCPUs (AMD EPYC).", "r²SCAN single point in our DFT code (154 atoms): 258 s on 60 vCPUs (AMD EPYC)."]}